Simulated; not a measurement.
{"material": "amorphous SiO₂/largely crystalline HfO₂ with an oxide layer of 75% Ca and 25% P", "family": "dipole layers between amorphous silica and largely crystalline hafnia", "design": {"dopant": "P", "codopant": "Ca", "share": 75}, "added_cations_1e14_per_cm2": {"Ca": 5.44, "P": 1.81}, "method": "Learned potentials made this structure. NEP89 quenched the two films, and PET-MAD relaxed them, and then, with every mass set to 25 u, melted the middle of the stack at 5000 K, held it at 3200 K for 4.5 ps, cooled it to 1400 K in 9 ps and then to 100 K, and relaxed it. r²SCAN at 500 eV (PAW, Γ point, dipole correction) then relaxed it for up to 12 steps, towards 0.12 eV/Å. Atoms tagged 0 stayed where the potentials put them, and those tagged 2 moved as one body. The undoped stacks' and crystalline oxides' values were calculated beforehand in the DFT code, with the same PAW files. A threshold shift is the vacuum step of a blank, which is the same stack with a layer of HfO₂, less this stack's. In trials with P alone, no chain of bonds joined the silica to the hafnia in 3 of 16 cells. The shift of such a cell is that of two separate faces with the oxide between them, and not of a bonded gate stack.", "check_against_measurements": "This method missed its check: for six elements, differences between mean shifts were 0.32 V off, where 0.25 was allowed and predicting no change gives 0.44. That supports a large change's direction, and not its size. The other quantities are unchecked. No measured shift was compared for Ca. No measured shift was compared for P.", "limits": "There is no silicon channel, gate metal or fixed charge, and the layer was put at the interface by hand. The potentials have no explicit long-range electrostatics. PET-MAD's energies favour large dipoles more than r²SCAN's do, so it probably exaggerates differences between layers. The slab's free faces can set its gap. The melt's height is fixed by an assumed volume for each oxide, which the added thickness mostly repeats.", "note": "This is one small glass. Its step scatters from glass to glass by 0.6 to 1.2 V, depending on the layer, so only the mean of many is a prediction. A state's shares are as the DFT code divides it among the atoms, and another division would give other shares.", "zero_of_the_shifts": "The blank only adds HfO₂ to HfO₂, which should shift nothing, yet its vacuum step lies 0.26 ± 0.05 V from that of the stack with no layer, for an unknown cause. So the zero of these shifts is unsure by about that much, and those from the blank were mostly more negative than the measured ones.", "threshold_shift_of_all_cells_V": {"mean": -0.69, "standard_error": 0.088, "cells": 128, "mean_from_the_stack_with_no_layer": -0.425}, "r2SCAN": {"vacuum_step_hafnia_less_silica_eV": -1.685, "slab_gap_eV": 4.018, "highest_filled_state_shares": {"O": 0.96, "Si": 0.01, "Hf": 0.0, "P": 0.03, "Ca": 0.0}, "lowest_empty_state_shares": {"O": 0.4, "Si": 0.0, "Hf": 0.6, "P": 0.0, "Ca": 0.0}, "threshold_shift_V": 0.04, "largest_force_left_eV_per_angstrom": 0.29, "dopants": {"Ca": {"effective_coordination_number": 4.88, "oxygen_bond_angstrom": 2.328, "share_of_its_oxygens_on_Si": 0.42, "share_of_its_oxygens_on_Hf": 0.67}, "P": {"effective_coordination_number": 3.8, "oxygen_bond_angstrom": 1.54, "share_of_its_oxygens_on_Si": 0.38, "share_of_its_oxygens_on_Hf": 0.38}}, "Si_O_Si_bridges": 41, "oxygens_on_one_Si": 14, "O_O_bonds": 0}, "structure_from_the_learned_potentials": {"cell_angstrom": [10.5, 10.5, 29.0], "elements": "O O O O O O Si Si Si O O O Si O Si Si Si Si O O O O O Si O O O Si O O Si O O O Si O O O Si O O Si O O O O O Si Si O Si O O O O O Si O O Si O Si O Si Si Si O O Si O O O O Hf Hf O Hf Hf O O Hf O O O Hf O O O O O O O Hf O Hf O O O O O Hf Hf O O O Hf Hf Hf O Hf O Hf O O O Hf O Hf O O O O O Hf O O O O O Hf O O Hf O Hf O O O Hf O O Hf Hf O O O O P Ca Ca O Ca Ca O Ca P O O O O Ca O O", "tags": "1100110000001101000110000111010110110110110000010000101110000101010101111222211212222121212221212122212221121111211212122121111222121111111122121111111111111111111", "positions_angstrom": [[10.328, 5.662, 12.822], [3.557, 5.526, 10.857], [2.245, 6.961, 6.157], [9.739, 0.756, 5.37], [4.587, 9.323, 12.741], [7.165, 1.806, 12.068], [4.377, 3.445, 6.938], [8.325, 4.834, 6.718], [2.793, 5.748, 7.085], [3.972, 4.904, 6.306], [1.731, 2.239, 9.008], [9.006, 8.667, 5.698], [3.726, 9.397, 11.391], [0.371, 0.974, 17.298], [6.05, 4.673, 8.946], [4.316, 2.01, 16.41], [5.438, 9.182, 6.774], [8.047, 7.608, 6.495], [8.058, 1.578, 7.141], [0.36, 3.796, 10.929], [3.99, 8.039, 10.516], [2.16, 9.079, 7.907], [0.265, 2.458, 6.947], [9.608, 6.411, 8.729], [4.755, 3.789, 8.498], [6.976, 4.127, 10.108], [7.272, 6.495, 17.721], [0.733, 10.242, 11.475], [3.973, 8.956, 6.099], [6.676, 6.293, 12.002], [6.451, 1.424, 7.019], [8.347, 4.282, 12.129], [9.113, 9.827, 15.402], [10.213, 9.863, 7.577], [9.788, 4.89, 11.495], [1.086, 1.312, 11.366], [1.187, 9.284, 5.5], [5.612, 6.167, 9.407], [3.815, 4.309, 11.88], [9.506, 5.06, 7.831], [9.479, 5.959, 10.295], [9.806, 5.926, 14.351], [5.422, 9.258, 8.418], [1.712, 4.614, 7.557], [3.032, 2.526, 6.824], [6.487, 8.022, 6.368], [5.645, 2.652, 6.306], [4.106, 6.613, 9.806], [9.346, 2.083, 6.281], [3.34, 6.514, 8.398], [2.411, 8.58, 6.372], [6.914, 4.845, 7.565], [4.264, 0.092, 10.382], [8.411, 7.38, 8.104], [0.486, 9.46, 10.05], [0.02, 9.922, 12.945], [1.522, 2.642, 10.609], [0.404, 7.352, 8.501], [8.251, 6.157, 5.782], [1.647, 2.975, 7.579], [6.047, 0.08, 6.215], [9.37, 0.02, 13.939], [5.942, 1.275, 8.552], [6.807, 4.783, 11.596], [10.173, 9.781, 5.956], [5.603, 10.484, 9.49], [8.738, 3.546, 5.797], [2.205, 9.58, 11.843], [0.667, 8.96, 8.521], [5.431, 4.016, 12.144], [8.391, 6.754, 14.48], [2.955, 3.09, 11.243], [0.455, 3.882, 17.88], [2.122, 4.134, 22.098], [9.119, 4.127, 22.104], [0.37, 10.492, 21.806], [0.376, 6.717, 23.199], [7.535, 7.761, 19.492], [7.158, 3.761, 17.846], [7.373, 5.242, 21.819], [2.023, 10.252, 17.793], [7.373, 10.493, 21.813], [5.625, 5.573, 23.63], [0.355, 2.714, 21.615], [3.872, 1.464, 23.199], [9.267, 6.636, 19.374], [2.12, 0.324, 23.616], [1.826, 8.887, 15.979], [5.619, 2.762, 23.583], [0.246, 9.091, 18.01], [2.13, 8.017, 23.562], [3.889, 7.966, 21.61], [0.366, 1.465, 23.198], [7.413, 9.087, 17.785], [3.88, 6.719, 23.198], [9.084, 9.11, 20.012], [9.126, 8.014, 23.576], [8.975, 3.69, 19.953], [2.126, 5.577, 23.622], [2.114, 2.764, 23.565], [5.626, 9.379, 22.094], [9.245, 10.242, 17.384], [9.122, 0.319, 23.624], [3.875, 10.493, 21.804], [5.63, 8.015, 23.574], [7.358, 2.617, 19.457], [5.755, 10.198, 18.223], [5.625, 4.128, 22.106], [0.445, 7.033, 14.882], [3.89, 2.435, 19.596], [2.382, 3.846, 19.859], [3.843, 4.872, 15.131], [5.617, 0.319, 23.621], [2.167, 9.091, 19.822], [2.462, 1.162, 19.133], [7.369, 1.465, 23.206], [5.613, 1.283, 19.44], [9.121, 9.378, 22.096], [5.894, 8.388, 15.025], [9.128, 5.572, 23.628], [3.88, 2.714, 21.617], [9.526, 1.597, 14.262], [3.877, 5.241, 21.814], [3.838, 7.66, 19.463], [5.663, 5.509, 15.905], [5.571, 3.892, 19.932], [2.338, 4.347, 16.205], [9.113, 2.762, 23.581], [7.368, 2.712, 21.62], [2.124, 9.383, 22.09], [3.892, 6.045, 18.009], [0.372, 5.24, 21.813], [6.939, 7.034, 15.795], [5.68, 9.09, 19.95], [0.367, 7.82, 19.565], [3.998, 9.162, 17.91], [2.0, 6.555, 19.627], [1.196, 6.725, 17.192], [2.068, 5.002, 18.176], [5.712, 6.622, 19.661], [0.37, 7.964, 21.613], [7.378, 6.719, 23.205], [5.707, 5.151, 18.23], [7.379, 7.963, 21.615], [9.166, 0.58, 10.928], [8.358, 1.151, 18.51], [3.215, 4.726, 13.309], [1.612, 7.366, 15.85], [6.56, 8.308, 12.709], [3.893, 9.331, 14.863], [7.98, 10.166, 12.962], [0.623, 2.817, 15.828], [9.075, 4.952, 17.888], [5.522, 0.929, 16.63], [0.298, 2.278, 19.391], [7.815, 0.559, 11.582], [6.806, 10.188, 10.661], [4.571, 2.944, 15.126], [2.949, 6.871, 15.273], [9.619, 4.576, 15.218], [7.833, 2.934, 13.935], [4.24, 3.12, 17.69], [2.989, 1.025, 16.34]]}, "structure_after_r2SCAN": {"cell_angstrom": [10.5, 10.5, 29.0], "elements": "O O O O O O Si Si Si O O O Si O Si Si Si Si O O O O O Si O O O Si O O Si O O O Si O O O Si O O Si O O O O O Si Si O Si O O O O O Si O O Si O Si O Si Si Si O O Si O O O O Hf Hf O Hf Hf O O Hf O O O Hf O O O O O O O Hf O Hf O O O O O Hf Hf O O O Hf Hf Hf O Hf O Hf O O O Hf O Hf O O O O O Hf O O O O O Hf O O Hf O Hf O O O Hf O O Hf Hf O O O O P Ca Ca O Ca Ca O Ca P O O O O Ca O O", "tags": "1100110000001101000110000111010110110110110000010000101110000101010101111222211212222121212221212122212221121111211212122121111222121111111122121111111111111111111", "positions_angstrom": [[10.557, 5.452, 12.582], [3.617, 5.502, 10.826], [2.245, 6.961, 6.157], [9.739, 0.756, 5.37], [4.828, 9.317, 12.65], [6.863, 1.716, 12.262], [4.377, 3.445, 6.938], [8.325, 4.834, 6.718], [2.793, 5.748, 7.085], [3.972, 4.904, 6.306], [1.731, 2.239, 9.008], [9.006, 8.667, 5.698], [3.891, 9.356, 11.371], [0.799, 0.405, 17.03], [6.05, 4.673, 8.946], [4.81, 1.559, 15.954], [5.438, 9.182, 6.774], [8.047, 7.608, 6.495], [8.058, 1.578, 7.141], [0.337, 3.629, 10.797], [4.148, 8.005, 10.502], [2.16, 9.079, 7.907], [0.265, 2.458, 6.947], [9.608, 6.411, 8.729], [4.755, 3.789, 8.498], [6.837, 4.02, 10.163], [7.889, 5.753, 17.322], [0.965, 10.135, 11.447], [3.973, 8.956, 6.099], [6.849, 6.175, 12.021], [6.451, 1.424, 7.019], [8.392, 4.097, 12.114], [9.384, 9.499, 15.113], [10.213, 9.863, 7.577], [9.786, 4.712, 11.391], [1.225, 1.218, 11.393], [1.187, 9.284, 5.5], [5.667, 6.18, 9.379], [3.776, 4.226, 11.778], [9.506, 5.06, 7.831], [9.445, 5.858, 10.257], [10.392, 5.638, 14.171], [5.422, 9.258, 8.418], [1.712, 4.614, 7.557], [3.032, 2.526, 6.824], [6.487, 8.022, 6.368], [5.645, 2.652, 6.306], [4.159, 6.595, 9.774], [9.346, 2.083, 6.281], [3.34, 6.514, 8.398], [2.411, 8.58, 6.372], [6.914, 4.845, 7.565], [4.273, 0.088, 10.354], [8.411, 7.38, 8.104], [0.493, 9.488, 10.037], [0.089, 9.814, 12.761], [1.547, 2.554, 10.575], [0.404, 7.352, 8.501], [8.251, 6.157, 5.782], [1.647, 2.975, 7.579], [6.047, 0.08, 6.215], [9.457, -0.099, 13.758], [5.942, 1.275, 8.552], [6.864, 4.654, 11.664], [10.173, 9.781, 5.956], [5.619, 10.49, 9.472], [8.738, 3.546, 5.797], [2.362, 9.413, 11.811], [0.667, 8.96, 8.521], [5.388, 4.087, 12.327], [9.093, 6.557, 14.481], [3.039, 3.0, 11.055], [1.126, 3.378, 17.379], [2.739, 3.503, 21.564], [9.736, 3.496, 21.57], [0.988, 9.861, 21.272], [0.993, 6.086, 22.665], [8.131, 7.064, 18.981], [7.714, 3.044, 17.225], [7.99, 4.612, 21.285], [2.552, 9.661, 17.402], [7.99, 9.862, 21.279], [6.242, 4.942, 23.096], [0.972, 2.083, 21.081], [4.489, 0.833, 22.665], [9.908, 5.992, 18.906], [2.738, -0.307, 23.082], [2.484, 8.448, 15.576], [6.236, 2.131, 23.049], [0.852, 8.44, 17.49], [2.748, 7.386, 23.028], [4.506, 7.335, 21.077], [0.984, 0.834, 22.664], [7.924, 8.253, 17.178], [4.497, 6.088, 22.664], [9.649, 8.532, 19.397], [9.743, 7.383, 23.042], [9.562, 2.964, 19.351], [2.743, 4.946, 23.088], [2.731, 2.133, 23.031], [6.243, 8.748, 21.56], [9.774, 9.595, 17.051], [9.739, -0.312, 23.09], [4.492, 9.862, 21.27], [6.247, 7.384, 23.04], [7.884, 1.992, 18.915], [6.47, 9.687, 17.747], [6.242, 3.497, 21.573], [1.201, 6.627, 14.446], [4.472, 1.832, 19.099], [2.983, 3.265, 19.375], [4.447, 4.467, 14.604], [6.234, -0.312, 23.088], [2.742, 8.518, 19.295], [3.038, 0.593, 18.695], [7.987, 0.834, 22.672], [6.127, 0.67, 19.03], [9.738, 8.747, 21.563], [6.441, 8.054, 14.64], [9.746, 4.941, 23.094], [4.497, 2.084, 21.084], [9.581, 1.438, 14.208], [4.494, 4.61, 21.28], [4.506, 7.098, 18.917], [6.344, 5.036, 15.385], [6.231, 3.277, 19.411], [3.068, 3.81, 15.762], [9.73, 2.131, 23.048], [7.985, 2.081, 21.087], [2.741, 8.752, 21.557], [4.555, 5.53, 17.478], [0.989, 4.609, 21.279], [7.486, 6.758, 15.52], [6.326, 8.479, 19.4], [1.017, 7.151, 19.019], [4.6, 8.653, 17.426], [2.681, 5.967, 19.169], [1.921, 6.232, 16.768], [2.751, 4.446, 17.682], [6.298, 5.99, 19.189], [0.987, 7.334, 21.079], [7.995, 6.088, 22.671], [6.308, 4.523, 17.692], [7.996, 7.332, 21.082], [8.959, 1.093, 10.846], [8.409, 0.275, 17.945], [3.064, 4.413, 13.187], [2.334, 6.92, 15.442], [6.771, 8.27, 12.365], [4.559, 9.144, 14.805], [8.086, 10.144, 12.782], [1.145, 2.391, 15.324], [9.671, 4.325, 17.356], [5.934, 0.381, 16.17], [1.035, 1.812, 18.892], [7.734, 0.707, 11.562], [6.828, 10.216, 10.606], [5.262, 2.508, 14.726], [3.696, 6.455, 14.931], [10.294, 4.295, 15.035], [7.659, 2.682, 14.199], [4.823, 2.629, 17.26], [3.434, 0.66, 15.888]]}, "run_times": ["melt and quench of 2 cells with the learned potential PET-MAD, 64 runs (163 atoms): 2,156 to 5,299 s each on 4 vCPUs (AMD EPYC, Intel Xeon).", "r²SCAN relaxation, 128 runs (163 atoms): 114 to 1,486 s each on 16 vCPUs (AMD EPYC, Intel Xeon).", "HSE06 single point, 4 runs (163 atoms): 415 to 686 s each on 16 vCPUs (AMD EPYC, Intel Xeon)."]}